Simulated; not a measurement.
{"material": "Ho on ZnSe(110)", "family": "semiconductors under one contact", "design": {"semiconductor": "ZnSe", "face": "(110)", "contact": "Ho"}, "name": "Ho on ZnSe(110)", "semiconductor": "ZnSe", "semiconductor_face": "(110)", "contact": "Ho", "contact_structure": "hcp", "contact_space_group": "P6_3/mmc", "spin": "none, so any magnetic order is left out", "terminating_element": null, "segregated_element": null, "method": "Periodic cells of alternating semiconductor and contact, each with two interfaces and its own orientation of the contact, which takes the strain. The learned potential PET-MAD chose each cell's endings and arrangement. Our DFT code then relaxed all but the semiconductor's middle in r²SCAN (PAW, 480 eV). A barrier joins r²SCAN's Fermi level to the bulk's HSE06 band edges through the electrostatic potential in that middle, with spin–orbit coupling in the valence edge. It and the interface energy are means of the cell's two interfaces. The interface energy is against the bulk semiconductor and the strained contact, whose strain energy is the learned potential's, at the chemical potentials given, which are in the middle of any range that is left free, and against the pure element for any added atoms. That with no reservoir has each cell at the potentials that favour it least, of those that the two crystals allow. A relaxation has settled once its forces are under 0.12 eV/Å and the next step promises under 0.03 eV, or once they are under 0.35 eV/Å and two steps have gained under 0.03 eV.", "check_against_measurements": {"summary": "The calculated electron barriers were compared with 84 published values, for cleanly laid metals and a few silicides on 16 semiconductors, and their difference between two semiconductors under one contact was 0.42 eV off (root mean square), or 0.38 eV without two partly finished cases. Diamond, SiC, GaN and ZnO were then set aside, as their barriers had been 0.6 to 1.2 eV off in separate checks of changing the contact, and on the other eleven it was 0.30 eV off, against 0.58 eV for predicting none, with barriers that were 0.16 eV too low on average, and nearly 0.4 eV on ZnS, ZnTe and CdTe. The difference between two contacts on one III–V crystal was worse than predicting none, and so was that between two nitrides or other such compounds on Si or Ge. On Ge, counting a later comparison, six of the seven contacts that were calculated under 0.35 eV measure 0.49 to 0.60. The ordered alloys, InAs, GaSb, AlSb, AlP, BP, BAs, BeTe, CdSe, the polar faces of CdS, compound contacts on any of these but Si and Ge, hole barriers, interface energies and the effect of changing the face are unchecked.", "properties": {"electron barrier": {"bar": "missed, with an error in a change of 0.42 eV, against a bar of 0.40 and 1.50 for predicting no change, once two partly finished cases are counted", "least_change_taken_as_resolved": "0.45 eV"}}, "failed": {"a barrier's change between two contacts on one III–V crystal": "an error in a change of 0.22 eV, against a bar of 0.40 and 0.17 for predicting no change", "a barrier's change between two nitrides or other such compounds on Si or Ge": "an error in a change of 0.36 eV, against a bar of 0.40 and 0.26 for predicting no change"}}, "known_limit": "Where our DFT code holds a lanthanide's 4f shell in the core, it uses pslibrary's PAW files with an added f projector. That projector was set by agreement with VASP, so a repeat in VASP isn't wholly independent.", "notes": ["the 4f electrons of Ho are held in the core, as for a trivalent atom", "every interface is clean and at 0 K; the search lets the outer 3 to 4 Å of each crystal mix, which for a reactive metal can take up most or all of the contact, as that may be only 11 Å thick", "the search is short and can miss the lowest arrangement, and the barriers have no image lowering or band bending", "the k-mesh is shifted to leave out the zone's centre, so states at a band's very edge aren't sampled; a negative barrier means that the Fermi level lies in the band, and its size is rough", "VASP supplied the band edges' small steps from the k-mesh to the true extrema, and the spin–orbit shift", "the learned potential was given Y in place of Ho"], "caution": "Some of these results are doubtful; see the notes after them.", "electron_barrier_eV": 0.62, "hole_barrier_eV": 1.67, "hse06_band_gap_eV": 2.29, "interface_energy_J_per_m2": -4.43, "interface_energy_with_no_reservoir_J_per_m2": -3.53, "values_are": "means over the cells", "cells_without_a_result": 0, "barrier_standard_error_eV": 0.14, "barrier_standard_error_is": "from the 0.14 eV by which such a contact's cells usually scatter", "chemical_potentials_against_the_elements_eV": {"Zn": -0.85, "Se": -0.85, "Ho": 0.0}, "cells": [{"contact_face": "(10-11)", "contact_strains_percent": [5.1, -6.0], "area_angstrom2": 45.4, "formula": "Ho20Se33Zn27", "electron_barrier_eV": 0.62, "hole_barrier_eV": 1.67, "interface_energy_J_per_m2": -4.43, "rough_electron_barriers_at_the_semiconductors_upper_and_lower_faces_from_the_field_in_its_middle_eV": [0.74, 0.49], "depth_of_the_deepest_atom_whose_bonding_differs_from_the_bulks_angstrom": 4.0, "k_mesh": [4, 4, 1], "largest_force_eV_per_angstrom": 0.085, "relaxation_settled": true, "thickest_mixed_layer_angstrom": 8.6, "contact_atoms": 20, "contact_atoms_over_3.6_angstrom_from_the_semiconductors": 0, "structure_from_the_learned_potential": {"lattice_angstrom": [[4.007, 5.667, 0.0], [-4.007, 5.667, 0.0], [0.165, 1.581, 43.709]], "species": ["Ho", "Ho", "Se", "Se", "Ho", "Ho", "Ho", "Se", "Se", "Se", "Ho", "Zn", "Ho", "Zn", "Se", "Zn", "Se", "Se", "Zn", "Zn", "Zn", "Se", "Se", "Se", "Se", "Zn", "Zn", "Se", "Se", "Zn", "Zn", "Se", "Se", "Zn", "Zn", "Se", "Se", "Zn", "Zn", "Se", "Se", "Zn", "Zn", "Se", "Se", "Zn", "Zn", "Se", "Se", "Zn", "Zn", "Se", "Se", "Zn", "Zn", "Ho", "Se", "Zn", "Se", "Se", "Ho", "Se", "Ho", "Ho", "Zn", "Se", "Se", "Zn", "Ho", "Ho", "Ho", "Zn", "Zn", "Se", "Ho", "Ho", "Ho", "Ho", "Ho", "Ho"], "cartesian_positions_angstrom": [[1.701, 3.626, -19.366], [-0.254, 0.682, -18.961], [0.285, 9.164, -18.014], [0.756, 5.572, -17.53], [-1.517, 7.069, -16.689], [-0.909, 3.293, -16.492], [3.215, 5.182, -15.836], [1.511, 3.252, -14.909], [-2.193, 5.199, -14.617], [2.358, 7.228, -14.136], [0.902, 1.587, -12.696], [-0.1, 6.928, -12.911], [-2.252, 3.548, -12.236], [-1.083, 9.545, -11.969], [0.386, 4.37, -11.898], [-0.025, 11.085, -10.231], [2.077, 7.211, -10.132], [-2.031, 6.986, -10.021], [0.095, 5.737, -9.838], [-2.015, 8.471, -8.0], [2.0, 8.507, -7.993], [-0.029, 9.906, -8.062], [0.012, 4.231, -7.974], [-2.004, 7.084, -6.011], [2.004, 7.084, -6.011], [0.0, 0.0, -6.011], [0.0, 5.667, -6.011], [0.0, 9.918, -4.007], [0.0, 4.25, -4.007], [-2.004, 8.501, -4.007], [-2.004, 2.834, -4.007], [-2.004, 7.084, -2.004], [2.004, 7.084, -2.004], [0.0, 0.0, -2.004], [0.0, 5.667, -2.004], [0.0, 9.918, 0.0], [0.0, 4.25, 0.0], [-2.004, 8.501, 0.0], [-2.004, 2.834, 0.0], [-2.004, 7.084, 2.004], [2.004, 7.084, 2.004], [0.0, 0.0, 2.004], [0.0, 5.667, 2.004], [0.0, 9.918, 4.007], [0.0, 4.25, 4.007], [2.004, 2.834, 4.007], [-2.004, 2.834, 4.007], [-2.004, 7.084, 6.011], [2.004, 7.084, 6.011], [0.0, 0.0, 6.011], [0.0, 5.667, 6.011], [-0.026, 10.11, 8.115], [0.051, 4.235, 8.097], [1.947, 8.604, 7.975], [-1.931, 8.351, 7.998], [1.93, 4.534, 10.268], [1.597, 7.351, 10.084], [-0.956, 7.251, 9.92], [-0.284, 10.893, 12.377], [-0.234, 4.964, 12.161], [-0.912, 2.286, 12.343], [-2.054, 7.958, 12.243], [-2.173, 5.769, 14.05], [1.822, 4.302, 14.19], [1.399, 8.565, 14.759], [0.296, 2.192, 15.482], [0.245, 6.301, 15.566], [0.416, 10.0, 16.517], [-0.743, 4.206, 17.234], [-1.48, 7.94, 17.339], [2.517, 6.291, 17.349], [1.201, 8.408, 18.688], [-2.806, 5.691, 18.633], [1.338, 4.311, 19.137], [2.389, 7.28, 21.524], [-0.49, 6.3, 20.263], [-0.19, 9.871, 20.564], [1.059, 3.281, 21.963], [-2.006, 4.991, 22.922], [-0.158, 7.995, 23.529]]}, "structure_relaxed_in_r2scan": {"lattice_angstrom": [[4.007, 5.667, 0.0], [-4.007, 5.667, 0.0], [-0.5, 1.112, 43.014]], "species": ["Ho", "Ho", "Se", "Se", "Ho", "Ho", "Ho", "Se", "Se", "Se", "Ho", "Zn", "Ho", "Zn", "Se", "Zn", "Se", "Se", "Zn", "Zn", "Zn", "Se", "Se", "Se", "Se", "Zn", "Zn", "Se", "Se", "Zn", "Zn", "Se", "Se", "Zn", "Zn", "Se", "Se", "Zn", "Zn", "Se", "Se", "Zn", "Zn", "Se", "Se", "Zn", "Zn", "Se", "Se", "Zn", "Zn", "Se", "Se", "Zn", "Zn", "Ho", "Se", "Zn", "Se", "Se", "Ho", "Se", "Ho", "Ho", "Zn", "Se", "Se", "Zn", "Ho", "Ho", "Ho", "Zn", "Zn", "Se", "Ho", "Ho", "Ho", "Ho", "Ho", "Ho"], "cartesian_positions_angstrom": [[1.497, 3.486, -19.617], [-0.37, 0.697, -19.075], [-0.047, 9.105, -17.859], [0.534, 5.37, -17.596], [-1.784, 6.904, -16.817], [-0.985, 3.088, -16.392], [3.016, 5.08, -15.799], [1.42, 3.067, -14.942], [-2.417, 5.003, -14.697], [2.26, 7.072, -14.039], [0.93, 1.514, -12.715], [-0.224, 6.774, -12.857], [-2.149, 3.509, -12.27], [-1.032, 9.214, -11.779], [0.443, 4.334, -11.874], [0.02, 11.028, -10.275], [2.086, 7.202, -10.141], [-2.013, 7.001, -9.995], [0.1, 5.729, -9.861], [-1.992, 8.48, -8.014], [2.01, 8.492, -8.036], [-0.004, 9.916, -8.039], [0.026, 4.237, -7.958], [-2.004, 7.084, -6.011], [2.004, 7.084, -6.011], [0.0, 0.0, -6.011], [0.0, 5.667, -6.011], [0.0, 9.918, -4.007], [0.0, 4.25, -4.007], [-2.004, 8.501, -4.007], [-2.004, 2.834, -4.007], [-2.004, 7.084, -2.004], [2.004, 7.084, -2.004], [0.0, 0.0, -2.004], [0.0, 5.667, -2.004], [0.0, 9.918, 0.0], [0.0, 4.25, 0.0], [-2.004, 8.501, 0.0], [-2.004, 2.834, 0.0], [-2.004, 7.084, 2.004], [2.004, 7.084, 2.004], [0.0, 0.0, 2.004], [0.0, 5.667, 2.004], [0.0, 9.918, 4.007], [0.0, 4.25, 4.007], [2.004, 2.834, 4.007], [-2.004, 2.834, 4.007], [-2.004, 7.084, 6.011], [2.004, 7.084, 6.011], [0.0, 0.0, 6.011], [0.0, 5.667, 6.011], [-0.01, 10.134, 8.122], [0.065, 4.238, 8.091], [1.953, 8.622, 7.98], [-1.901, 8.333, 8.005], [1.938, 4.517, 10.245], [1.616, 7.33, 10.067], [-0.892, 7.249, 9.916], [-0.279, 10.898, 12.32], [-0.22, 4.907, 12.122], [-0.911, 2.263, 12.336], [-2.04, 7.932, 12.161], [-2.152, 5.744, 13.977], [1.854, 4.287, 14.109], [1.326, 8.535, 14.7], [0.348, 2.158, 15.38], [0.32, 6.205, 15.481], [0.419, 10.076, 16.414], [-0.766, 4.142, 17.115], [-1.38, 7.801, 17.195], [2.512, 6.342, 17.368], [0.969, 8.636, 18.571], [-2.653, 5.614, 18.726], [1.396, 4.172, 18.798], [2.224, 8.629, 21.008], [-0.098, 6.041, 20.254], [-0.59, 10.627, 20.72], [1.25, 2.167, 20.823], [-2.283, 5.363, 23.218], [-0.266, 8.166, 23.127]]}}], "notes_on_the_results": {"notes": ["in cell 1 the two interfaces together are rich in the semiconductor's anions, as the search could choose among a face's endings and add atoms; a real contact with fewer to draw on could have another barrier", "in cell 1 none of the contact's atoms is clear of the semiconductor's, so the Fermi level is the reacted layer's, which needn't be a metal", "in its cell the two crystals have mixed, so the interface isn't abrupt: the barrier there is that of the mixed layer found, and not of the contact's own crystal and face, and the interface energy includes the heat of that reaction, as far as this thin cell and short search let it go", "the search could add or remove atoms at the chemical potentials given, as if from a reservoir, and the interface energy includes what that gained; had the two crystals been their only source, with pure elements left over, the same cells would give −3.53 J/m², or less if those elements reacted in turn", "the calculated gap is 0.2 to 0.4 eV narrower than the measured one"]}, "run_times": ["structure search with the learned potential PET-MAD, 4 runs (80 to 196 atoms): 331 to 883 s each on 16 vCPUs (AMD EPYC).", "r²SCAN relaxation in our DFT code (80 atoms): 176 s on 16 vCPUs (Intel Xeon).", "r²SCAN single point in our DFT code (80 atoms): 510 s on 16 vCPUs (Intel Xeon)."]}